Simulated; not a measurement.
{"formula": "FePt", "space_group": "P4/mmm", "property": "sound speeds, the Debye temperature, and rough estimates of the thermal conductivity", "method": {"name": "Christoffel's equation for sound, starting from the crystal as relaxed in BEEF-vdW", "program": "VASP 6.6.1", "run_in": "BEEF-vdW", "by_quantity": ["Debye temperature, longitudinal speed of sound, transverse speed of sound: BEEF-vdW, from the elastic constants"], "in_general": "The elastic constants, from strained cells in the ground state's own method, give the speeds and the Debye temperature. Cahill's model gives the conductivity of a glass, and Slack's formula a rough one for the crystal, with no scattering calculated and the anharmonicity guessed from Poisson's ratio. In our test on 51 measured crystals, with r²SCAN's elastic constants, Slack's was typically off by a factor of 2.6, either way. The ground state's own program gives the stresses. Our own scripts fit the elastic constants to them, and apply the published formulas."}, "structure": {"cell": {"a": 2.754, "c": 3.776}, "sites": [["Fe", "1a", 0, 0, 0], ["Pt", "1d", 0.5, 0.5, 0.5]], "relaxed_in": "BEEF-vdW", "starting_structure": "a measured one from the Crystallography Open Database"}, "values": {"longitudinal_sound_speed_of_a_polycrystal_in_km/s": 4.53, "shear_sound_speed_of_a_polycrystal_in_km/s": 2.42, "Debye_mean_of_the_sound_speeds_in_km/s": 2.67, "highest_sound_speed_in_any_direction_in_km/s": 4.85, "lowest_sound_speed_in_any_direction_in_km/s": 1.8, "acoustic_impedance_of_a_polycrystal_in_MRayl": 65.9, "Debye_temperature_from_the_elastic_constants_in_K": 327, "least_lattice_thermal_conductivity_at_300_K_by_Cahill's_model_in_W/(m_K)": 0.81, "lattice_thermal_conductivity_at_300_K_by_Slack's_formula_in_W/(m_K)": null}, "notes_on_the_results": {"notes": ["Sound, from the elastic constants by VASP's BEEF-vdW: in a polycrystal 4.53 km/s lengthwise and 2.42 in shear, from a bulk modulus of 185 GPa, a shear modulus of 85.0 GPa and a density of 14.55 g/cm³. Its acoustic impedance is 65.9 MRayl.", "The three waves' speeds in km/s are 4.84, 2.67 and 1.80 along a; 4.36, 2.67 and 2.67 along c. Over all directions they range from 1.80 to 4.85.", "Debye temperature: 327 K, from a mean speed of 2.67 km/s, which is over the single crystal's directions and weights the slowest waves most.", "Cahill's model gives 0.81 W/(m K) at 300 K for the conductivity that its lattice would have as a glass, which is roughly the least that it could have.", "In BEEF-vdW it is a metal, whose electrons carry and scatter heat, so Slack's estimate is left out."]}, "run_times": {"this_calculation": ["The learned potential PET-OMat, finite-difference Hessian to precondition DFT's relaxation, 5 runs (2 atoms): 1 s each on 4 vCPUs (AMD EPYC), summing to 5 s.", "VASP, BEEF-vdW relaxation in a fixed cell for the elastic constants, 5 runs (2 atoms, 19,800 k-points, spin-polarised, 1 step): 5.1 to 69 min each on 16 vCPUs, summing to 2.4 h.", "Together these used 38 vCPU-hours."]}}